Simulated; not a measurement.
{"formula": "KHC2O4", "space_group": "P2_1/c", "property": "Bader charges", "method": {"name": "r²SCAN+rVV10, with Bader's analysis of the density", "program": "our DFT code", "known_error": "In our tests on over 100 crystals, our DFT code's and VASP's mean charges of an element differed by 0.01 e in the median, and by about 0.3 e at most, in perchlorates, where our DFT code's match a calculation with all the electrons."}, "notes": ["Sites are numbered by element in the order of the structure's list, and are given only where an element's atoms differ by 0.05 e or more.", "A Bader charge is not an oxidation state: in a salt it's usually smaller, and in an alloy it also counts how the atoms share the space.", "Our own script averages the atoms' charges, and gives any maximum of the density on a bond between two like atoms of a non-metal or metalloid to those atoms.", "The remaining notes are on the crystal's structure and ground state.", "The gap in r²SCAN+rVV10 is typically 20 to 30% too narrow, by our tests."], "structure": {"cell": {"a": 4.243, "b": 12.938, "c": 7.086, "beta": 98.37}, "sites": [["K", "4e", 0.2145, 0.0666, 0.2623], ["H", "4e", 0.1411, 0.7243, 0.9818], ["C", "4e", 0.3052, 0.155, 0.7189], ["C", "4e", 0.4125, 0.6748, 0.6198], ["O", "4e", 0.1359, 0.2326, 0.6657], ["O", "4e", 0.2709, 0.6025, 0.5348], ["O", "4e", 0.2713, 0.0652, 0.6572], ["O", "4e", 0.3437, 0.7277, 0.0864]], "relaxed_in": "r²SCAN+rVV10", "starting_structure": "a calculated one from the Materials Project"}, "values": {"mean_charges_e": {"K": 0.89, "H": 0.66, "C": 1.74, "O": -1.26}, "charges_of_unlike_sites_e": {"C1": 1.79, "C2": 1.69}, "mean_basin_volumes_Å3": {"K": 19.5, "H": 1.3, "C": 4.9, "O": 16.4}}, "ground_state": {"method": "r²SCAN+rVV10", "program": "our DFT code", "energy_above_hull_meV_per_atom": 82, "magnetic_order": "none"}, "run_times": {"this_property": ["Our DFT code, r²SCAN+rVV10 single point with Bader charges (32 atoms, 108 k-points): 17 s on 16 vCPUs (AMD EPYC)."]}}